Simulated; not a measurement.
{"formula": "BaAgAu3", "space_group": "Cmcm", "property": "orbital make-up of the electronic states", "method": {"name": "r²SCAN, with Löwdin's projections of the states", "program": "our DFT code", "known_error": "In our tests on 61 crystals, our DFT code and VASP agreed within 0.05 eV on a centre and 1 point on a share nine times in ten, but another choice of orbitals often changes a share by 10 to 60% of itself, and typically moves a centre by 0.1 eV, or by 0.3 for an early metal's d and 0.7 for a metal's p."}, "notes": ["Our DFT code projects the states on free atoms' orbitals, made orthogonal by Löwdin's method, and our own script averages over energy, so counts and shares are approximate.", "A shell's centre is the mean energy of the middle 80% of its filled states, over all its element's atoms, and its marks are the means around their 10% and 90% points. Its count includes its share of the bonds, so a formally empty shell has one too.", "Energies are from the Fermi level, and states are counted down to −12 eV, or −17 for Ba 5p. A shell may have gaps between its marks, so its centre is a mean and needn't be a level. Weight in a distant band can pull a mark far out, and the centre too.", "Densities of states are of both spins, and are converged to about 5%, except beside narrow peaks and in dips. Those at the Fermi level are averaged over about 0.1 eV, so beside a steep edge they take in its tail.", "The empty d shell of Ba is projected on for the shares, and not for the counts.", "The d shell of Ba is wide enough to take in part of the neighbours' states, so its weight at the Fermi level can be too high.", "These states are calculated without spin–orbit coupling, which would split Au 5d and Ba 5p."], "caution": "Some of these results are doubtful; see the notes after them.", "structure": {"cell": {"a": 6.9, "b": 11.036, "c": 6.431}, "sites": [["Ba", "4c", 0, 0.2348, 0.25], ["Ag", "4c", 0, 0.9114, 0.25], ["Au", "4c", 0, 0.6665, 0.25], ["Au", "8e", 0.293, 0, 0]], "relaxed_in": "r²SCAN", "starting_structure": "a calculated one from the Alexandria database"}, "values": {"filled_shells": {"Ba 5p": {"electrons_per_atom": 6.0, "centre_eV": -13.73, "lower_mark_eV": -13.8, "upper_mark_eV": -13.6}, "Ag 4d": {"electrons_per_atom": 9.9, "centre_eV": -4.48, "lower_mark_eV": -5.5, "upper_mark_eV": -2.8}, "Au 5d": {"electrons_per_atom": 9.8, "centre_eV": -4.08, "lower_mark_eV": -5.6, "upper_mark_eV": -2.6}}, "states_at_the_fermi_level_per_eV_per_atom": 0.16, "mean_states_per_eV_per_atom_in_ranges_from_the_fermi_level": {"−1.5 to 0 eV": 0.32, "−0.3 to 0 eV": 0.15, "0 to 0.3 eV": 0.15, "0 to 1.5 eV": 0.39}, "shares_at_the_fermi_level_percent": {"Ba 5d": 23, "Au 5d": 12, "Ag 4d": 3, "the rest": 63}, "states_at_the_fermi_level_per_eV_per_atom_of_its_element": {"Ba 5d": 0.18, "Ag 4d": 0.026, "Au 5d": 0.03}}, "ground_state": {"method": "r²SCAN", "program": "our DFT code", "energy_above_hull_meV_per_atom": 49, "magnetic_order": "none"}, "notes_on_the_results": {"notes": ["Within 1.5 eV of the Fermi level the density of states, per eV and atom and averaged over about 0.1 eV, is highest (0.73) at the upper end of that range. Within 1.5 eV of the Fermi level it is lowest (0.12) at +0.05 eV.", "The rest of the states lies in shells that aren't named, such as most elements' outer s, or in no orbital, as between the atoms. At the Fermi level it is so large that the named shells are a poor description. Most metals' empty p shells aren't projected on, so their neighbours' counts and shares take in part of that weight."]}, "run_times": {"this_property": ["Our DFT code, r²SCAN single point with density of states, 2 runs (10 atoms, 6×6×6 k-mesh, 1,210-point k-mesh for the density of states): 30 to 32 s each on 16 vCPUs (AMD EPYC).", "Of these, the runs added for the analysis of the shells (methods run: r²SCAN) used 8.5 vCPU-minutes.", "Of these, the runs added for the analysis of the Fermi level (methods run: r²SCAN) used 8.0 vCPU-minutes.", "A calculation may also rest on runs that weren't added for it."]}}